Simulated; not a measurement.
{"formula": "In6TeO12", "space_group": "R-3", "property": "orbital make-up of the electronic states", "method": {"name": "r²SCAN, with Löwdin's projections of the states", "program": "our DFT code", "known_error": "In our tests on 61 crystals, our DFT code and VASP agreed within 0.05 eV on a centre and 1 point on a share nine times in ten, but another choice of orbitals often changes a share by 10 to 60% of itself, and typically moves a centre by 0.1 eV, or by 0.3 for an early metal's d and 0.7 for a metal's p."}, "notes": ["Our DFT code projects the states on free atoms' orbitals, made orthogonal by Löwdin's method, and our own script averages over energy, so counts and shares are approximate.", "A shell's centre is the mean energy of the middle 80% of its filled states, over all its element's atoms, and its marks are the means around their 10% and 90% points. Its count includes its share of the bonds, so a formally empty shell has one too.", "What a shell has below the lowest energy that is counted, as in the 2s bands of N, O and F, is left out, so its count can be short.", "Energies are from the valence-band top, and states are counted down to −12 eV, or −17 for In 5s and Te 5s. A shell may have gaps between its marks, so its centre is a mean and needn't be a level. Weight in a distant band can pull a mark far out, and the centre too.", "The shares of the highest filled and the lowest empty state are means over any states that are degenerate with them. Those within 0.3 eV can differ, since a flatter band nearby can outweigh that state.", "The rest of the states lies in shells that aren't named, such as most elements' outer s, or in no orbital, as between the atoms.", "These states are calculated without spin–orbit coupling, which would split In 5p and Te 5p.", "The remaining notes are on the crystal's structure and ground state.", "The gap of an oxide of Zn, Cd, In or tetravalent Sn in r²SCAN is often half the real one."], "values": {"filled_shells": {"In 5s": {"electrons_per_atom": 0.5, "centre_eV": -4.5, "lower_mark_eV": -5.9, "upper_mark_eV": -2.7}, "In 5p": {"electrons_per_atom": 0.7, "centre_eV": -2.82, "lower_mark_eV": -5.0, "upper_mark_eV": -1.2}, "Te 5s": {"electrons_per_atom": 0.7, "centre_eV": -9.04, "lower_mark_eV": -10.5, "upper_mark_eV": -8.1}, "Te 5p": {"electrons_per_atom": 1.3, "centre_eV": -5.05, "lower_mark_eV": -5.7, "upper_mark_eV": -3.0}, "O 2p": {"electrons_per_atom": 4.9, "centre_eV": -1.97, "lower_mark_eV": -4.9, "upper_mark_eV": -0.3}}, "shares_within_0.3_eV_of_the_valence_band_top_percent": {"O 2p": 96, "the rest": 3}, "shares_within_0.3_eV_of_the_conduction_band_bottom_percent": {"In 5s": 51, "O 2p": 11, "Te 5s": 8, "In 5p": 3, "the rest": 27}, "shares_of_the_highest_filled_state_percent": {"O 2p": 94, "the rest": 5}, "shares_of_the_lowest_empty_state_percent": {"In 5s": 57, "Te 5s": 9, "O 2p": 5, "the rest": 29}}, "structure": {"cell": {"a": 9.48, "c": 9.016}, "sites": [["In", "18f", 0.0361, 0.2507, 0.6447], ["Te", "3a", 0, 0, 0], ["O", "18f", 0.0221, 0.2207, 0.3963], ["O", "18f", 0.0272, 0.1839, 0.8842]], "relaxed_in": "r²SCAN", "starting_structure": "a calculated one from the Materials Project"}, "ground_state": {"method": "r²SCAN", "program": "our DFT code", "energy_above_hull_meV_per_atom": 4, "magnetic_order": "none"}, "run_times": {"this_property": ["Our DFT code, r²SCAN single point with density of states (19 atoms, 4×4×4 k-mesh, 9×9×9 k-mesh for the density of states): 19 s on 16 vCPUs (AMD EPYC)."]}}